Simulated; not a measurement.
{"material": "rock-salt MgO with 6 Be for Mg in 16 formula units, with its cations in a quasi-random order, stress-free", "wanted": "its energy against competing phases", "series": ["rock-salt MgO with n times 1 Be for Mg, with its cations in a quasi-random order, stress-free: the share changes"], "method": "Plane-wave PAW DFT in VASP 6.6.1 (a patched build, r10 and r13), at 0 K and without spin, in a neutral periodic cell, Mg₁₀Be₆O₁₆. It has a cutoff of 600 eV, mostly the GW potentials, a correction for Pulay stress, and 16 k-points, moved a quarter of a step off Γ. Its cations' order is the one in that cell whose pair correlations are nearest to a random alloy's. The learned potential PET-MAD searched for distortions from 198 shaken starts, and PBEsol relaxed its lowest 3 minima and went on from the lowest. As each Be can leave its site in many ways, the stress-free cell at first had three searches, of which a later one replaced the first only if PBEsol put it 3 meV per formula unit lower. As the cell repeats, its added Be atoms form an endless network of sites under 4 Å apart. Each functional relaxed the atoms and the lattice itself, and went on downhill wherever a vibration at Γ was unstable, alone or with a strain, whose stiffness was taken from the learned potential. So only distortions with this cell's period were tried. PBEsol then relaxed the cell again from the lowest minimum of at least eight more searches, each four times as long as the first and from another seed. The other functionals relaxed PBEsol's lowest too, and each kept its own lowest. PBEsol had put 5 other forms of the rock-salt cell, with up to 7.7% less volume, within 20 meV per formula unit of its own, so r²SCAN+rVV10 and the LDA then relaxed them too. That gave no minimum of this phase over 0.5 meV per formula unit below the one that each functional already had, which may be such a form itself. Lower forms may remain. Each other phase has its own search and relaxations, in a cell and on a k-mesh of its own. The wurtzite cell had no test of its vibrations in DFT. The wurtzite's search gave more than one form that PBEsol put within 20 meV per formula unit of its lowest, or within 5 meV for each 1% less volume, so r²SCAN+rVV10 and the LDA relaxed each of them. HSE06's energies are for the r²SCAN+rVV10 structures, as PBEsol's on a fine k-mesh plus the hybrid's change from it on a coarse one.", "definitions": "A formula unit is that of the undoped host, MgO, with its share of any added or missing atoms. Energies have no zero-point or thermal part, and no surfaces. A cell's framework is the bonds of the cations on Mg's sites, up to 1.3 times each one's mean length. The cell counts as its phase while it keeps most of the ideal framework's bonds, gains few others, and keeps roughly its shape, so it may be tilted, distorted, or rebuilt around a dopant. Coordinations are Hoppe's effective ones. Wurtzite includes its flattened form, in which each atom has five bonds. Other compounds of these elements, which weren't tried, may lie lower.", "known_errors": ["Against measurements, where the first method is judged by marks that were set beforehand.", "Whether (Be,Mg)O films grow as rock salt or as wurtzite, in r²SCAN+rVV10, PBEsol, the LDA and HSE06: it's right in 2, 2, 2 and 2 of 2 (mark 100%). That passes.", "No energy of splitting has a check against measurements.", "In four cases, finer k-meshes moved these energies by up to 1.5 meV per formula unit (6% of that difference), and HSE06's by up to 4 meV (1% of that one).", "A doped cell is one arrangement, and not an average over them. So the arrangement, and the cell's shape, can decide the sign of a change, and of a trend with the share.", "The learned potential slightly favours polar forms. Of the first 135 cells that were searched again from another seed, two ended lower, by 1 and 4 meV per formula unit. "], "doubts": ["Some of these results are doubtful; see the notes after them."], "a_formula_unit_could_split_into": {"rock-salt MgO": 0.625, "wurtzite BeO": 0.375}, "the wurtzite phase's energy over the rock-salt one's, in meV per formula unit": {"r²SCAN+rVV10": -56.9, "PBEsol": -57.2, "LDA": -58.1, "HSE06": -58.4, "methods_agree_on_the_sign": "yes"}, "its energy over the compounds into which it could split, in meV per formula unit": {"r²SCAN+rVV10": 401.0, "PBEsol": 374.2, "LDA": 412.1, "HSE06": 360.3, "methods_agree_on_the_sign": "yes"}, "changes": {"from": "rock-salt MgO, stress-free", "the wurtzite phase's energy over the rock-salt one's, in meV per formula unit": {"r²SCAN+rVV10": -212.2, "PBEsol": -190.0, "LDA": -220.4, "HSE06": -161.1, "methods_agree_on_the_sign": "yes"}}, "each_phase_in_r²SCAN+rVV10": {"rock-salt": {"space_group": "P1", "a_b_c_A": [4.358, 4.149, 4.362], "volume_per_formula_unit_A3": 19.57, "mean_bond_A_and_coordination": {"Mg": [1.989, 4.3], "Be": [1.634, 3.4]}, "framework's_bonds": {"ideal": 96, "lost": 24, "new": 0}, "largest_shift_from_an_ideal_site_A": 1.25, "HSE06_gap_eV": 5.42}, "wurtzite": {"space_group": "P1", "a_b_c_A": [3.148, 3.058, 4.651], "volume_per_formula_unit_A3": 19.51, "mean_bond_A_and_coordination": {"Be": [1.673, 3.8], "Mg": [1.956, 4.1]}, "framework's_bonds": {"ideal": 64, "lost": 1, "new": 1}, "largest_shift_from_an_ideal_site_A": 0.63, "HSE06_gap_eV": 5.85}, "rock-salt MgO": {"space_group": "Fm-3m", "a_b_c_A": [4.187, 4.187, 4.187], "volume_per_formula_unit_A3": 18.35, "mean_bond_A_and_coordination": {"Mg": [2.093, 6.0]}, "framework's_bonds": {"ideal": 48, "lost": 0, "new": 0}, "largest_shift_from_an_ideal_site_A": 0.0, "HSE06_gap_eV": 6.66}, "wurtzite BeO": {"space_group": "P6_3mc", "a_b_c_A": [2.691, 2.691, 4.37], "volume_per_formula_unit_A3": 13.7, "mean_bond_A_and_coordination": {"Be": [1.645, 4.0]}, "framework's_bonds": {"ideal": 16, "lost": 0, "new": 0}, "largest_shift_from_an_ideal_site_A": 0.03, "HSE06_gap_eV": 9.6}}, "notes_on_the_results": {"doubts": ["From some starts the learned potential relaxed the rock-salt cell into another structure, which it put about 77 meV per formula unit lower, so that cell is probably only metastable.", "The rock-salt cell is far from the ideal phase, since no element of its cations has a mean coordination of over 4.3."]}, "run_times": ["a search with the learned potential PET-MAD, 5 runs (8 to 32 atoms): 26 to 279 s each on 16 vCPUs (AMD EPYC, Intel Xeon).", "a search with the learned potential PET-MAD, 25 runs (32 atoms): 164 to 337 s each on 32 vCPUs (AMD EPYC, Intel Xeon).", "PBEsol relaxation in VASP, 24 runs (32 atoms): 38 to 332 s each on 32 vCPUs (AMD EPYC, Intel Xeon).", "PBEsol forces on displaced atoms in VASP, 28 runs (32 atoms): 299 to 677 s each on 32 vCPUs (AMD EPYC, Intel Xeon).", "r²SCAN+rVV10 relaxation in VASP, 11 runs (32 atoms): 255 to 1,107 s each on 32 vCPUs (AMD EPYC, Intel Xeon).", "PBEsol permittivity and Born charges by perturbation theory in VASP, 4 runs (32 atoms): 267 to 350 s each on 32 vCPUs (AMD EPYC, Intel Xeon).", "r²SCAN+rVV10 forces on displaced atoms in VASP, 21 runs (32 atoms): 303 to 783 s each on 32 vCPUs (AMD EPYC, Intel Xeon).", "LDA relaxation in VASP, 11 runs (32 atoms): 36 to 422 s each on 32 vCPUs (AMD EPYC, Intel Xeon).", "LDA forces on displaced atoms in VASP, 10 runs (32 atoms): 85 to 434 s each on 32 vCPUs (AMD EPYC, Intel Xeon).", "r²SCAN+rVV10 relaxation under constant forces in VASP, 4 runs (32 atoms): 530 to 1,352 s each on 32 vCPUs (AMD EPYC, Intel Xeon).", "PBEsol relaxation under constant forces in VASP, 4 runs (32 atoms): 104 to 149 s each on 32 vCPUs (AMD EPYC, Intel Xeon).", "LDA permittivity and Born charges by perturbation theory in VASP, 2 runs (32 atoms): 206 to 384 s each on 32 vCPUs (AMD EPYC, Intel Xeon).", "LDA relaxation under constant forces in VASP, 4 runs (32 atoms): 89 to 150 s each on 32 vCPUs (AMD EPYC).", "r²SCAN+rVV10 levels on a fine mesh in VASP (32 atoms): 166 s on 32 vCPUs (AMD EPYC).", "PBEsol levels on a fine mesh in VASP, 3 runs (32 atoms): 72 to 116 s each on 32 vCPUs (AMD EPYC, Intel Xeon).", "LDA levels on a fine mesh in VASP (32 atoms): 138 s on 32 vCPUs (AMD EPYC).", "HSE06 single point in VASP, 4 runs (8 to 32 atoms): 30 to 505 s each on 32 vCPUs (AMD EPYC, Intel Xeon).", "dielectric-dependent hybrid single point in VASP (32 atoms): 509 s on 32 vCPUs (Intel Xeon).", "a relaxation with the learned potential PET-MAD (32 atoms): 72 s on 8 vCPUs (AMD EPYC).", "PBEsol relaxation in VASP, 4 runs (8 to 16 atoms): 9 to 29 s each on 16 vCPUs (AMD EPYC, Intel Xeon).", "PBEsol forces on displaced atoms in VASP (16 atoms): 86 s on 16 vCPUs (AMD EPYC).", "r²SCAN+rVV10 relaxation in VASP, 2 runs (8 to 16 atoms): 57 to 439 s each on 16 vCPUs (AMD EPYC, Intel Xeon).", "PBEsol permittivity and Born charges by perturbation theory in VASP (16 atoms): 111 s on 16 vCPUs (Intel Xeon).", "r²SCAN+rVV10 forces on displaced atoms in VASP (16 atoms): 383 s on 16 vCPUs (AMD EPYC).", "LDA relaxation in VASP, 2 runs (8 to 16 atoms): 5 to 36 s each on 16 vCPUs (Intel Xeon).", "LDA forces on displaced atoms in VASP (16 atoms): 42 s on 16 vCPUs (AMD EPYC).", "PBEsol levels on a fine mesh in VASP, 2 runs (8 to 16 atoms): 25 to 38 s each on 16 vCPUs (AMD EPYC, Intel Xeon)."]}